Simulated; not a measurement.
{"formula": "YZn8", "space_group": "I4/mmm", "property": "electric field gradients and quadrupole couplings", "method": {"name": "r²SCAN", "program": "dft", "known_error": "In our tests on 74 crystals, 83 quadrupole couplings of various elements lay typically 10% from the measured ones, and within 25% four times in five, though small ones can be far off."}, "notes": ["The gradients are for atoms at rest. Vzz is the tensor's principal value of largest size. A coupling is the size of eQVzz/h, for the isotope's tabulated quadrupole moment Q (Stone, IAEA, INDC(NDS)-0833, 2021). A site's number counts its element's sites in the structure's order."], "caution": "Some of these results are doubtful; see the notes after them.", "structure": {"cell": {"a": 8.405, "c": 4.107}, "sites": [["Y", "2a", 0, 0, 0], ["Zn", "8h", 0.3179, 0.3179, 0], ["Zn", "8i", 0.3473, 0, 0]], "relaxed_in": "r²SCAN", "starting_structure": "a calculated one from the Alexandria database"}, "values": {"sites": {"Y": {"Vzz_1e21_V_per_m2": -2.32, "asymmetry": 0.0}, "Zn1": {"Vzz_1e21_V_per_m2": 2.71, "asymmetry": 0.19, "Vzz_axis": "at right angles to c", "isotope": "67Zn", "quadrupole_coupling_size_MHz": 8.0, "highest_NQR_line_MHz": 2.38}, "Zn2": {"Vzz_1e21_V_per_m2": -2.34, "asymmetry": 0.62, "Vzz_axis": "at right angles to c (towards a neighbouring Zn)", "isotope": "67Zn", "quadrupole_coupling_size_MHz": 6.91, "highest_NQR_line_MHz": 1.95}}}, "ground_state": {"method": "r²SCAN", "program": "dft", "energy_above_hull_meV_per_atom": 173, "magnetic_order": "none"}, "notes_on_the_results": {"notes": ["At Y, a coarser mesh of k-points may change the gradient by up to a quarter, or by 0.04 × 10²¹ V/m² where it is small."]}, "run_times": {"this_property": ["r²SCAN single point with electric field gradients (9 atoms, 2,880 k-points): 22 s on 16 vCPUs (Intel Xeon).", "r²SCAN single point with electric field gradients (9 atoms, 1,296 k-points): 15 s on 4 vCPUs (AMD EPYC).", "Together these used 6.9 vCPU-minutes."]}}